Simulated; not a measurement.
{"formula": "Ti6GaSb", "space_group": "Amm2", "property": "plasma frequency and Fermi velocity", "method": {"name": "r²SCAN", "program": "The DFT code and BoltzTraP2 26.3.1", "known_error": "In our tests on 28 metals, its plasma frequencies missed the measured ones by 13% in the median and were mostly too high, most of all in the magnets Fe and FeSn, at 1.7 and 2.6 times the measured."}, "notes": ["BoltzTraP2 interpolated the bands from 336 irreducible k-points. The sums over the Fermi surface are at 300 K, without spin–orbit coupling. The plasma frequency is Drude's, unscreened. All electrons are taken to have one mean free path λ, which isn't calculated. Correlations that make electrons heavier are left out.", "These are the figures of the magnetic order that is given, and can change much with that order.", "The remaining notes are on the crystal's structure and ground state.", "r²SCAN can give a metal moments that are too large, or that the real one lacks, and can choose the wrong order."], "structure": {"cell": {"a": 4.672, "b": 6.155, "c": 9.501}, "sites": [["Ti", "2a", 0, 0, 0], ["Ti", "2b", 0.5, 0, 0.261], ["Ti", "4d", 0, 0.2333, 0.7239], ["Ti", "4e", 0.5, 0.2231, 0.5359], ["Ga", "2a", 0, 0, 0.4593], ["Sb", "2b", 0.5, 0, 0.8017]], "relaxed_in": "r²SCAN", "starting_structure": "a calculated one from the Alexandria database"}, "values": {"plasma_frequency_eV": 1.77, "rms_fermi_velocity_1e5_m_per_s": 1.73, "resistivity_times_mean_free_path_1e-16_ohm_m2": 28.9, "lowest_plasma_frequency_eV": 1.67, "highest_plasma_frequency_eV": 1.86, "resistivity_times_mean_free_path_along_best_axis_1e-16_ohm_m2": 26.8, "resistivity_times_mean_free_path_along_worst_axis_1e-16_ohm_m2": 32.3}, "ground_state": {"method": "r²SCAN", "program": "dft", "energy_above_hull_meV_per_atom": 14, "magnetic_order": "antiferromagnetic"}, "notes_on_the_results": {"notes": ["The plasma frequency is 1.86 eV along b, 1.78 along a and 1.67 along c, with a root mean square of 1.77. On their own k-mesh, these sums have 0.69 states per eV and atom at the Fermi level.", "The resistivity times λ is 26.8 × 10⁻¹⁶ Ω m² along b, 28.2 along a and 32.3 along c, with a harmonic mean of 28.9."]}, "run_times": {"this_property": ["r²SCAN single point with band energies, 5 runs (16 atoms, 336 k-points, spin-polarised): from 61 s (bands at 64 k-points) to 2.2 min (bands at 320 k-points) on 16 vCPUs (AMD EPYC), summing to 8.6 min.", "BoltzTraP2, band interpolation and Boltzmann transport, 3 runs (16 atoms, 26 bands): from 6 s (64 irreducible k-points) to 8 s (336 irreducible k-points) on 4 vCPUs (AMD EPYC), summing to 20 s.", "Together these used 2.3 vCPU-hours."]}}